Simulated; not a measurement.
{"formula": "Pd2IrS2", "space_group": "Ibam", "property": "optical response and colour of a metal", "method": {"name": "r²SCAN", "program": "dft", "known_error": "In our tests on 21 metals, its reflectance near 633 nm missed the measured one by 4 percentage points in the median, but by 19 to 28 in copper, TiN and AuAl₂, and in an earlier test by 38 in VN."}, "notes": ["The spectrum is that of independent particles, without local fields or spin–orbit coupling. The free electrons' damping isn't calculated, but taken as 0.1 eV. The transitions between bands are smeared by 0.1 eV, and their lifetimes, which would smooth peaks and dips, are left out.", "A reflectance is a flat surface's at normal incidence, and the colour is that of its mirror reflection in daylight. They and ε are means over polarisations. The film is free-standing and has that mean ε, and the sunlight is AM1.5G. The sphere is far smaller than the wavelength, and a value for a range is a mean over photon energy.", "The lowest plasmon is taken as the first energy at which ε₁ rises through zero with an ε₂ under 2, or under 5 if that zero is sharp. The strongest peak of energy loss can lie far higher. Over 8 eV ε₁ often grazes zero, so the plasmon can be many eV wide, and another zero could have counted. Its energy hasn't been tested against measurement."], "structure": {"cell": {"a": 5.858, "b": 10.057, "c": 5.328}, "sites": [["Ir", "4a", 0, 0, 0.25], ["Pd", "8j", 0.1073, 0.3798, 0], ["S", "8j", 0.2145, 0.1451, 0]], "relaxed_in": "r²SCAN", "starting_structure": "a guess, made by putting other elements into a known structure and scaling its cell"}, "values": {"unscreened_plasma_energy_of_free_electrons_eV": 3.18, "least_unscreened_plasma_energy_over_polarisations_eV": 3.13, "polarisation_of_plasmon_and_onset": "none, as they are those of the mean ε", "lowest_plasmon_eV": 20.59, "interband_onset_eV": null, "reflectance_percent": {"450 nm": 50, "550 nm": 52, "633 nm": 49, "650 nm": 49}, "permittivity_at_633_nm": {"ε1": 6.3, "ε2": 19}, "interband_ε2": {"0.5 eV": 23, "0.75 eV": 22, "1 eV": 26, "1.25 eV": 27, "1.5 eV": 22, "2 eV": 19, "3 eV": 13, "5 eV": 6.0}, "colour_CIELAB": {"L*": 77, "a*": -2, "b*": 2, "C*": 3}, "sunlight_absorbed_by_an_opaque_piece_percent": 48, "daylight_through_a_10_nm_film_percent": 22, "width_of_hyperbolic_range_eV": 0.0, "absorption_of_a_small_sphere_in_water_um2_per_um3": {"400 to 700 nm": 14, "700 to 1350 nm": 4.9}, "mean_interband_ε2_from_800_to_2500_nm": 24}, "ground_state": {"method": "r²SCAN", "program": "dft", "energy_above_hull_meV_per_atom": 173, "magnetic_order": "none"}, "notes_on_the_results": {"notes": ["The free electrons' plasma energy is 3.18 eV (3.1 along a, 3.1 along b and 3.3 along c). The mean ε₁ first rises through zero at 0.61 eV, but with an ε₂ of 29 that is too damped to count as a plasmon. The lowest zero that is sharp, or has little loss, is the plasmon at 20.59 eV.", "Up to 8 eV, the mean ε₂ of the transitions between bands has a local peak of 28 at 1.2 eV. It is already over 1 at 0.3 eV, the lowest energy that is looked at, so no onset is given. A clear window, in which it stays under 1 just above the plasmon, is looked for only where the plasmon lies under 5 eV.", "At 633 nm, depending on the polarisation, it reflects 49% along a, 50% along b and 48% along c, a contrast of 2 points.", "Between 0.5 and 5 eV, a small sphere of it in water absorbs with its most prominent peak at 4.12 eV, where its cross-section for each volume is 58 μm² per μm³ and ε is −2.0 + 5.6i for the polarisation that absorbs most. The sphere's plasmon needs ε₁ near −3.5 and a small ε₂.", "From 2.28 eV to 4.26 eV, ε₁ is negative for one polarisation and positive for another, and that is the widest of several such stretches. But to count as hyperbolic it has to be larger in size than ε₂ in both, and no such range is 0.05 eV wide. Within that stretch it comes nearest at 4.17 eV, where ε is −1.3 + 5.3i along a, −0.32 + 5.2i along b and 2.1 + 8.2i along c."]}, "run_times": {"this_property": ["r²SCAN single point with independent-particle optics (10 atoms, 432 k-points, 145 bands, k·p interpolation between the k-points): 2.0 min on 4 vCPUs (AMD EPYC)."]}}